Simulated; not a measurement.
{"formula": "Ba2Rh3IrGe4", "space_group": "P-4m2", "property": "surface energy and work function", "of": {"face": "(1 0 0)", "terminations": ["BaRhIrGe2, with BaRh2Ge2 at 2.09 Å beneath it as cut", "BaRh2Ge2, with BaRhIrGe2 at 2.09 Å beneath it as cut"]}, "method": {"name": "r²SCAN on a slab", "program": "dft", "known_error": "In our r²SCAN tests, work functions were 0.2 eV too low on average and up to 0.7 (37 faces of 16 crystals), and five elements' mean surface energies within 21% of measurement; compounds' are untested."}, "notes": ["The surface stress is rough: in our test on one face of a metal, it went from 0.8 to 1.9 N/m with the mesh and the thickness.", "The cut breaks 15.7 Ba–Ge (3.46 to 3.47 Å), 5.9 Ba–Rh (3.69 to 3.70 Å), 5.9 Rh–Ge (2.43 to 2.44 Å), 3.9 Rh–Ir (2.96 Å), 3.9 Rh–Rh (2.96 Å), 2.0 Ba–Ir (3.69 Å) and 2.0 Ir–Ge (2.44 Å) bonds per nm², for the two new faces together.", "The slab's two sides differ, so its energy and stress are their means, and any pair of numbers is in the order of the terminations.", "The slab is bare and stoichiometric. A learned potential (PET-OMat) chose its cut and starting positions, from which r²SCAN relaxed it, with its middle held. A reconstruction may have been missed, and no other thickness was tried.", "The values leave out spin–orbit coupling."], "structure": {"cell": {"a": 4.188, "c": 12.175}, "sites": [["Ba", "2g", 0, 0.5, 0.2508], ["Rh", "1a", 0, 0, 0], ["Rh", "1b", 0.5, 0.5, 0], ["Rh", "1c", 0.5, 0.5, 0.5], ["Ir", "1d", 0, 0, 0.5], ["Ge", "2g", 0, 0.5, 0.603], ["Ge", "2g", 0, 0.5, 0.8985]], "relaxed_in": "r²SCAN", "starting_structure": "a guess, made by putting other elements into another crystal's structure, and relaxing or resizing it with learned potentials", "slab": {"atoms": 30, "thickness_A": 12.6, "surface_cell": {"a": 4.19, "b": 12.18, "gamma": 90.0}}}, "values": {"mean_surface_energy_J_per_m2": 1.34, "work_function_eV": [3.81, 3.74], "mean_tensile_surface_stress_averaged_over_directions_N_per_m": 0.6, "outer_atoms_move_out_from_slab_middle_A": [{"Ba": 0.21, "Rh": -0.19, "Ir": -0.19, "Ge": {"least": 0.11, "greatest": 0.29}}, {"Ba": 0.1, "Rh": -0.19, "Ge": 0.14}]}, "ground_state": {"method": "r²SCAN", "program": "dft", "energy_above_hull_meV_per_atom": 0, "magnetic_order": "none"}, "run_times": {"this_property": ["The learned potential PET-OMat, first guess at the structure, which DFT may not use (10 atoms): 8 s on 4 vCPUs (Intel Xeon).", "The learned potential PET-OMat, screening and relaxations of candidate slabs, 3 runs (at most 112 atoms): from 30 s (1 face) to 3.5 min (13 faces) on 16 vCPUs, summing to 5.0 min.", "r²SCAN relaxation in a fixed cell, 4 runs (cell with vacuum): from 22 s (20 atoms, 49 k-points, 4 steps) to 6.6 min (60 atoms, 15 k-points, 8 steps) on 16 vCPUs, summing to 9.5 min.", "r²SCAN single point, 8 runs: from 22 s (10 atoms, 1,040 k-points) to 4.1 min (20 atoms, 595 k-points) on 16 vCPUs, summing to 12 min.", "Together these used 7.1 vCPU-hours.", "These runs were for 4 cuts of its faces together."]}}